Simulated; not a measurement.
{"material": "HfO2 with uncompensated vacancies on 3.12% of the O sites, as a (111) film at +2% biaxial strain", "wanted": "its permittivity, stiffness and piezoelectric constants", "series": ["HfO2 with n uncompensated anion vacancies, in a cell of 32 formula units, as a (111) film at +2% strain: the number n changes", "Fluorite oxides with 2 uncompensated anion vacancies, in a cell of 32 formula units, as a (111) film at +2% strain: the host changes", "HfO2 with 2 uncompensated anion vacancies, in a cell of 32 formula units, as a (111) film: the strain changes"], "method": "Plane-wave PAW DFT in our DFT code, at 0 K, in a neutral periodic cell of 32 formula units, Hf32O62, with a smooth cutoff centred at 570 eV (510 in HSE06). Structures were searched with the learned potential PET-MAD, and relaxed on the forces of r²SCAN+rVV10. Vacancies and guest anions are on the lowest sites that a search of each stress-free phase found. The search for the tetragonal phase leans against forms in which Hf and Zr lose their eighth bond, so such a form can lie lower. The film is a bulk cell with no surfaces, whose plane is held at this strain from the same composition's stress-free polar phase (positive is tensile). It can stretch and shear out of that plane. The other phases are clamped to that plane, each in the lowest of the orientations that fit it best. One that wasn't found may last in an orientation that fits less well. Values in r²SCAN, PBEsol and LDA are each relaxed again in that functional, on its own lattice. Gaps are between the last filled and the first empty level on four k-points that include Γ, after a search for lower electronic states, and HSE06's are on the r²SCAN+rVV10 structures. Optical permittivities and Born charges are by perturbation theory, on k-points that our DFT code refines. The ions' harmonic response, the stiffness and the Berry phases are by finite differences on the k-point (¼, ¼, ¼).", "definitions": "Permittivities are relative and at fixed strain, stiffnesses are at fixed field, and piezoelectric constants are the proper ones. All are those of one domain, with no part from moving walls, hopping defects or a change of phase. Axes 1, 2 and 3 are x, y and z, which lie along or near each cell's a, b and c. In the polar phase a is the long axis, and c points along the polarisation as counted from the fluorite structure. The tetragonal phase has a cell like the fluorite's, and its fourfold axis is that of its largest shift, which is usually a. d33f is along the normal of the film, with the plane across it clamped. A mean is a third of the trace. Stiffnesses are the slopes of the stress in the strained state, and C13 is that of σ3. The effective polar frequency is that at which one vibration with all the Born charges' strength would give the ions' part of the permittivity. The shifts are means along axis 3, for a field or a strain along it, and linearity is tested only there. Coordinations are Hoppe's effective ones.", "known_errors": ["Mean errors of r²SCAN+rVV10 against measurements at room temperature, with marks that were set beforehand: monoclinic and polar fluorites' static permittivity, 17% on 4 values (mark 25%); bulk yttria-stabilised zirconia's static permittivity, 21% on 4 values (mark 20%) and 44% on 1 change with doping, which misses; doped tetragonal and cubic films' static permittivity, 41% on 6 values (mark 25%), which misses; yttria-stabilised zirconia's optical permittivity, 9% on 1 value (mark 10%).", "For HfO2 and its alloys alone, the sizes were off by these amounts: static permittivity −31 to +145% (8 values).", "For ZrO2 and its alloys alone, the sizes were off by these amounts: static permittivity −11 to +27% (6 values); optical permittivity +9% (1 value).", "Laboratories differ by up to about half on these permittivities. Stiffnesses, piezoelectric constants, strained films and uncompensated vacancies weren't checked against measurements.", "Against denser k-meshes, in one or two doped cells, the semilocal permittivities, stiffnesses and e33 moved by 0.2% at most, and the shears' e by under 2%, but the one k-point splits tetragonal HfO2's two equal principal values by up to 6%.", "In 16 polar cells VASP, along our DFT code's patterns of shifts, differed on average by 2.9% in the ions' part of ε33, 3.7% in e33 and 0.6% in C33.", "In 3 doped hafnias, the standard deviation between two or three quasi-random arrangements was 0 to 2% in the monoclinic phase's mean static permittivity, 1 to 5% in the polar one's, 18 to 39% in the tetragonal one's and 7 to 43% in e33.", "In 5 doped zirconias, the standard deviation between two or three quasi-random arrangements was 0 to 1% in the monoclinic phase's mean static permittivity, 1 to 10% in the polar one's, 2 to 7% in the tetragonal one's and 3 to 32% in e33."], "doubts": ["Some of these results are doubtful; see the notes after them."], "phases": {"polar orthorhombic (Pca2₁)": {"mean_static_permittivity": {"r²SCAN+rVV10": 23.3, "r²SCAN": 24.2, "PBEsol": 24.8, "LDA": 23.3}, "static_permittivity_normal_to_the_film": {"r²SCAN+rVV10": 21.6, "r²SCAN": 22.3, "PBEsol": 22.9, "LDA": 21.8}, "static_permittivity_11_22_33": {"r²SCAN+rVV10": [20.3, 25.3, 24.3], "r²SCAN": [20.7, 26.5, 25.5], "PBEsol": [21.7, 27.5, 25.3], "LDA": [20.7, 25.9, 23.5]}, "mean_optical_permittivity": {"r²SCAN+rVV10": 5.07, "r²SCAN": 5.05, "PBEsol": 5.54, "LDA": 5.59}, "e33_C_per_m2": {"r²SCAN+rVV10": -1.6, "r²SCAN": -1.58, "PBEsol": -1.54, "LDA": -1.6}, "e31_C_per_m2": {"r²SCAN+rVV10": -2.16, "r²SCAN": -2.61, "PBEsol": -2.08, "LDA": -1.63}, "e32_C_per_m2": {"r²SCAN+rVV10": -1.57, "r²SCAN": -1.66, "PBEsol": -1.53, "LDA": -1.42}, "e15_C_per_m2": {"r²SCAN+rVV10": -0.35, "r²SCAN": -0.45, "PBEsol": -0.34, "LDA": -0.24}, "e24_C_per_m2": {"r²SCAN+rVV10": 0.64, "r²SCAN": 0.62, "PBEsol": 0.7, "LDA": 0.75}, "d33f_pm_per_V": {"r²SCAN+rVV10": -0.86, "r²SCAN": -0.98, "PBEsol": -0.75, "LDA": -0.54}, "C11_C22_C33_GPa": {"r²SCAN+rVV10": [336, 385, 368], "r²SCAN": [302, 380, 368], "PBEsol": [323, 365, 350], "LDA": [367, 385, 363]}, "C23_C13_C12_GPa": {"r²SCAN+rVV10": [114, 88, 120], "r²SCAN": [111, 75, 105], "PBEsol": [111, 89, 117], "LDA": [120, 107, 138]}, "C44_C55_C66_GPa": {"r²SCAN+rVV10": [91, 79, 124], "r²SCAN": [89, 70, 117], "PBEsol": [84, 74, 116], "LDA": [89, 85, 127]}, "gap_eV": {"r²SCAN+rVV10": 1.5, "r²SCAN": 1.5, "PBEsol": 1.21, "LDA": 1.17, "HSE06": 2.07}, "lattice_constants_A": {"r²SCAN+rVV10": [5.277, 5.059, 5.059], "r²SCAN": [5.293, 5.072, 5.074], "PBEsol": [5.273, 5.059, 5.055], "LDA": [5.226, 5.018, 5.01]}, "what_explains_them_in_r²SCAN+rVV10": {"angles_deg": [91.4, 91.4, 91.3], "volume_per_cation_site_A3": 33.74, "density_g_per_cm3": 10.311, "by_element": {"Hf": {"coordination": 6.5, "bond_A": 2.138, "bader_charge_e": 2.65, "mean_born_charge_e": 5.13, "shift_against_O_pm_per_MV_per_cm": 0.8, "shift_against_O_pm_per_percent_of_strain": -1.16}, "O": {"coordination": 3.4, "bond_A": 2.138, "bader_charge_e": -1.37, "mean_born_charge_e": -2.65}}, "mean_stress_in_the_plane_GPa": 6.8, "anions'_mean_polar_shift_A": 0.281, "vacancies'_and_guest_anions'_sites": [{"what": "anion vacancy", "bonded_sites": ["Hf", "Hf", "Hf", "Hf"], "nearest_vacancy_A": 2.7}, {"what": "anion vacancy", "bonded_sites": ["Hf", "Hf", "Hf", "Hf"], "nearest_vacancy_A": 2.7}], "effective_polar_frequency_per_cm": 293, "ions'_part_of_the_permittivity_33": {"linear": 19.3, "between fields of ±1 MV/cm": 19.3}, "with_the_ions_clamped": {"e33_C_per_m2": 0.62, "C33_GPa": 422}, "ions'_part_of_e33_C_per_m2": {"linear": -2.21, "between strains of ±0.5%": -2.21}}}, "tetragonal (P4₂/nmc)": {"orientation": "It has its fourfold axis at about 55° to the film's normal.", "mean_static_permittivity": {"r²SCAN+rVV10": 36.1, "r²SCAN": 33.2, "PBEsol": 38.3, "LDA": 32.9}, "static_permittivity_normal_to_the_film": {"r²SCAN+rVV10": 30.3, "r²SCAN": 29.2, "PBEsol": 32.1, "LDA": 28.8}, "static_permittivity's_principal_values": {"r²SCAN+rVV10": [18.7, 38.2, 51.5], "r²SCAN": [17.2, 33.2, 49.4], "PBEsol": [20.3, 39.5, 55.0], "LDA": [19.9, 36.7, 42.2]}, "mean_optical_permittivity": {"r²SCAN+rVV10": 5.06, "r²SCAN": 4.97, "PBEsol": 5.54, "LDA": 5.6}, "gap_eV": {"r²SCAN+rVV10": 1.51, "r²SCAN": 1.68, "PBEsol": 1.18, "LDA": 1.1, "HSE06": 2.07}, "lattice_constants_A": {"r²SCAN+rVV10": [5.206, 5.055, 5.077], "r²SCAN": [5.234, 5.089, 5.078], "PBEsol": [5.196, 5.053, 5.08], "LDA": [5.143, 5.013, 5.038]}, "share_of_Hf_and_Zr_with_eight_bonds_of_those_that_vacancies_allow": {"r²SCAN+rVV10": 0.38, "r²SCAN": 0.21, "PBEsol": 0.33, "LDA": 0.38}, "what_explains_them_in_r²SCAN+rVV10": {"angles_deg": [91.2, 92.0, 92.1], "volume_per_cation_site_A3": 33.35, "density_g_per_cm3": 10.43, "by_element": {"Hf": {"coordination": 6.2, "bond_A": 2.127, "bader_charge_e": 2.66, "mean_born_charge_e": 5.12, "shift_against_O_pm_per_MV_per_cm": 1.9}, "O": {"coordination": 3.3, "bond_A": 2.129, "bader_charge_e": -1.37, "mean_born_charge_e": -2.64}}, "mean_stress_in_the_plane_GPa": 2.0, "anions'_mean_tetragonal_shift_along_a_b_c_A": [0.31, 0.01, 0.01], "vacancies'_and_guest_anions'_sites": [{"what": "anion vacancy", "bonded_sites": ["Hf", "Hf", "Hf", "Hf"], "nearest_vacancy_A": 2.6}, {"what": "anion vacancy", "bonded_sites": ["Hf", "Hf", "Hf", "Hf"], "nearest_vacancy_A": 2.6}], "effective_polar_frequency_per_cm": 224, "ions'_part_of_the_permittivity_33": {"linear": 43.8, "between fields of ±1 MV/cm": 45.3}}}, "monoclinic (P2₁/c)": {"orientation": "It has its long axis (when stress-free) at about 55° to the film's normal, its twofold axis at about 55° to the film's normal and the normal within its obtuse angle.", "mean_static_permittivity": {"r²SCAN+rVV10": 18.7, "r²SCAN": 19.0, "PBEsol": 19.7, "LDA": 18.9}, "static_permittivity_normal_to_the_film": {"r²SCAN+rVV10": 19.4, "r²SCAN": 19.7, "PBEsol": 20.3, "LDA": 19.5}, "static_permittivity's_principal_values": {"r²SCAN+rVV10": [15.7, 20.0, 20.3], "r²SCAN": [15.7, 20.4, 20.8], "PBEsol": [16.3, 21.2, 21.5], "LDA": [15.8, 20.3, 20.6]}, "mean_optical_permittivity": {"r²SCAN+rVV10": 5.16, "r²SCAN": 5.13, "PBEsol": 5.66, "LDA": 5.72}, "gap_eV": {"r²SCAN+rVV10": 1.46, "r²SCAN": 1.44, "PBEsol": 1.09, "LDA": 1.02, "HSE06": 2.03}, "lattice_constants_A": {"r²SCAN+rVV10": [5.088, 5.297, 4.921], "r²SCAN": [5.109, 5.306, 4.935], "PBEsol": [5.087, 5.298, 4.915], "LDA": [5.037, 5.259, 4.872]}, "what_explains_them_in_r²SCAN+rVV10": {"angles_deg": [90.2, 95.3, 90.7], "volume_per_cation_site_A3": 33.01, "density_g_per_cm3": 10.54, "by_element": {"Hf": {"coordination": 6.5, "bond_A": 2.122, "bader_charge_e": 2.64, "mean_born_charge_e": 5.08, "shift_against_O_pm_per_MV_per_cm": 0.52}, "O": {"coordination": 3.4, "bond_A": 2.12, "bader_charge_e": -1.36, "mean_born_charge_e": -2.62}}, "mean_stress_in_the_plane_GPa": -2.6, "vacancies'_and_guest_anions'_sites": [{"what": "anion vacancy", "bonded_sites": ["Hf", "Hf", "Hf", "Hf"], "nearest_vacancy_A": 4.2}, {"what": "anion vacancy", "bonded_sites": ["Hf", "Hf", "Hf"], "nearest_vacancy_A": 4.2}], "effective_polar_frequency_per_cm": 344, "ions'_part_of_the_permittivity_33": {"linear": 14.5, "between fields of ±1 MV/cm": 14.5}}}}, "changes": {"from": "HfO2 with uncompensated vacancies on 3.12% of the O sites, as a (111) film at 0% biaxial strain", "the polar phase's static permittivity normal to the film": {"r²SCAN+rVV10": 0.5, "r²SCAN": 0.5, "PBEsol": 0.4, "LDA": 0.4, "methods_agree_on_the_sign": "yes"}, "the polar phase's e33, in C/m²": {"r²SCAN+rVV10": 0.05, "r²SCAN": -0.09, "PBEsol": 0.05, "LDA": 0.16, "methods_agree_on_the_sign": "no"}, "the polar phase's d33 with its plane clamped, in pm/V": {"r²SCAN+rVV10": 0.82, "r²SCAN": 0.79, "PBEsol": 0.89, "LDA": 0.91, "methods_agree_on_the_sign": "yes"}, "the tetragonal phase's static permittivity normal to the film, with its fourfold axis at about 55° to the film's normal": {"r²SCAN+rVV10": -21.4, "r²SCAN": -2.3, "PBEsol": -16.4, "LDA": -41.4, "methods_agree_on_the_sign": "yes", "note": "In at least one method the other case's tetragonal cell is far from its pure phase."}}, "r²SCAN+rVV10_structure_of_the_polar_phase": {"cell_A": [[10.553, -0.113, -0.134], [-0.116, 10.117, -0.134], [-0.116, -0.113, 10.116]], "fractional_positions": {"Hf": "0.9805 0.9902 0.9986; 0.9830 0.9894 0.5020; 0.0194 0.7541 0.7446; 0.0160 0.7586 0.2479; 0.9829 0.4902 0.0010; 0.9835 0.4887 0.4987; 0.0159 0.2582 0.7480; 0.0149 0.2566 0.2467; 0.7668 0.9949 0.7538; 0.7673 0.9947 0.2509; 0.7321 0.7609 0.9991; 0.7328 0.7583 0.5037; 0.7664 0.4950 0.7511; 0.7669 0.4955 0.2498; 0.7339 0.2591 0.0022; 0.7344 0.2582 0.5001; 0.4851 0.9886 0.9998; 0.4839 0.9903 0.5015; 0.5137 0.7597 0.7528; 0.5154 0.7578 0.2489; 0.4836 0.4901 0.0013; 0.4842 0.4908 0.5007; 0.5160 0.2585 0.7489; 0.5151 0.2580 0.2485; 0.2675 0.9942 0.7492; 0.2668 0.9932 0.2499; 0.2333 0.7578 0.0007; 0.2358 0.7580 0.4993; 0.2681 0.4919 0.7504; 0.2662 0.4933 0.2501; 0.2340 0.2573 0.0006; 0.2343 0.2580 0.4992", "O": "0.8838 0.8576 0.6326; 0.8639 0.8563 0.3752; 0.8838 0.8552 0.1188; 0.9328 0.5958 0.8255; 0.8190 0.5925 0.5718; 0.9349 0.5922 0.3220; 0.8171 0.5907 0.0702; 0.8634 0.3572 0.8739; 0.8851 0.3584 0.6256; 0.8627 0.3572 0.3739; 0.8848 0.3589 0.1255; 0.9347 0.0906 0.8219; 0.8189 0.0916 0.5680; 0.9352 0.0906 0.3229; 0.8197 0.0962 0.0772; 0.6323 0.8951 0.6323; 0.6151 0.8946 0.3767; 0.6337 0.8982 0.1192; 0.6849 0.6656 0.8177; 0.5692 0.6603 0.5703; 0.6831 0.6608 0.3209; 0.5685 0.6601 0.0721; 0.6155 0.3959 0.8759; 0.6350 0.3947 0.6256; 0.6140 0.3938 0.3759; 0.6338 0.3946 0.1255; 0.6816 0.1580 0.8237; 0.5691 0.1602 0.5716; 0.6826 0.1590 0.3198; 0.5678 0.1606 0.0706; 0.3631 0.8571 0.8735; 0.3845 0.8578 0.6246; 0.3642 0.8573 0.3739; 0.3849 0.8571 0.1249; 0.4355 0.5906 0.8235; 0.3179 0.5911 0.5711; 0.4343 0.5930 0.3227; 0.3178 0.5915 0.0710; 0.3643 0.3552 0.8745; 0.3854 0.3573 0.6252; 0.3629 0.3580 0.3744; 0.3843 0.3575 0.1256; 0.4369 0.0899 0.8208; 0.3180 0.0918 0.5714; 0.4341 0.0927 0.3238; 0.3173 0.0903 0.0699; 0.1084 0.8899 0.8761; 0.1352 0.8936 0.6245; 0.1149 0.8941 0.3759; 0.1341 0.8941 0.1250; 0.1848 0.6581 0.8192; 0.0695 0.6589 0.5678; 0.1832 0.6599 0.3188; 0.0695 0.6588 0.0717; 0.1146 0.3940 0.8750; 0.1347 0.3938 0.6243; 0.1139 0.3931 0.3748; 0.1343 0.3942 0.1246; 0.1831 0.1586 0.8196; 0.0691 0.1592 0.5707; 0.1831 0.1596 0.3184; 0.0674 0.1609 0.0686"}}, "notes_on_the_results": {"doubts": ["In every method the tetragonal cell has distorted with the cell's own period, and only 21 to 38% of the Hf and Zr that could have eight bonds keep them. That can halve its permittivity."]}, "run_times": ["one phase's search with PET-MAD, and its r²SCAN+rVV10 relaxations in our DFT code, 3 runs (96 atoms): 83 to 106 s each on 4 vCPUs (AMD EPYC).", "r²SCAN+rVV10 single points in our DFT code with a vacancy on each distinct site, and relaxations with steps from PET-MAD, 6 runs (94 to 95 atoms): 320 to 2,842 s each on 4 vCPUs (AMD EPYC).", "one phase's r²SCAN+rVV10 relaxations in our DFT code as a clamped film, with starts and steps from PET-MAD, 3 runs (94 atoms): 343 to 2,646 s each on 8 vCPUs (AMD EPYC, Intel Xeon).", "r²SCAN+rVV10 relaxations and responses to fields and strains, for 3 phases, in our DFT code (94 atoms): 7,782 s on 16 vCPUs (Intel Xeon).", "the phases relaxed again in r²SCAN, in our DFT code, with steps from PET-MAD (94 atoms): 790 s on 8 vCPUs (Intel Xeon).", "r²SCAN relaxations and responses to fields and strains, for 3 phases, in our DFT code (94 atoms): 130 s on one H100.", "the phases relaxed again in PBEsol, in our DFT code, with steps from PET-MAD (94 atoms): 633 s on 8 vCPUs (Intel Xeon).", "PBEsol relaxations and responses to fields and strains, for 3 phases, in our DFT code (94 atoms): 103 s on one H100.", "the phases relaxed again in LDA, in our DFT code, with steps from PET-MAD (94 atoms): 254 s on 8 vCPUs (Intel Xeon).", "LDA relaxations and responses to fields and strains, for 3 phases, in our DFT code (94 atoms): 93 s on one H100.", "HSE06 single points in our DFT code, with a search for lower electronic states (94 atoms): 3,726 s on 16 vCPUs (AMD EPYC)."]}